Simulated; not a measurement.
{"step": "BH2OH* → BHOH* + H*", "face": "Ru(0001)", "about": "Part of a network of reactions for the thermal atomic layer deposition of Ru on itself. The slab was cut from the crystal at rev-vdW-DF2's lattice (a = 2.711, c = 4.276 Å), and is 6.4 Å thick, with its lowest 50% of atoms held. In rev-vdW-DF2's tests of this slab with Cl, CO and an adatom, a finer k-mesh than the energies' moved an energy of adsorption by up to 0.01 eV (0.5%), a wider cell (where the site was the same) by 0.01 eV (0.6%), and more held layers by 0.07 eV (3.3%), where the percentages are of those energies' mean size.", "method": "Plane-wave PAW DFT in our DFT code. rev-vdW-DF2 made the structures and vibrations, from starts that learned potentials proposed, and r²SCAN+rVV10, optB88-vdW and RPBE are single points on those structures. optB88-vdW is close kin to rev-vdW-DF2, so their agreement shows little, and RPBE has no dispersion, so it binds large fragments too weakly. A star marks what is adsorbed. Each fragment is alone in its cell on a clean face, where a film that grows is crowded and rough. Energies are electronic, with no zero-point energy unless they say so. The slab is Ru64, with its lowest 32 atoms held, in a cell of 1.02 nm² by 22.5 Å, with a dipole correction. Its k-mesh is 2×2 shifted for structures and 3×3 shifted for energies, which are extrapolated from a Gaussian smearing of 0.2 eV. Each energy had a search for lower electronic states. rev-vdW-DF2's also tested for a magnet, and the other methods have spin only where it found one. Wavenumbers are with the slab held still, so by the reduced mass the stretch of a bond to one of its atoms is too low, by up to about half where that atom is much the lighter. Reactants and products are each at their lowest found, and apart, from runs that aren't among those timed here. Free molecules and solids were relaxed in rev-vdW-DF2 too, in cells and meshes of their own, and each method has one cutoff for them and the slab. Atoms count as bonded within 1.22 times the sum of their covalent radii plus 0.1 Å, and hollows of different stacking aren't told apart.", "search": "The learned potential PET-MAD began 18 scans and 40 guesses with the bonds half made, and refined the lowest, which it also tried at 24 other places. Another learned potential climbed from 32 copies of the lowest tops. DFT tried 2 of the lowest paths, and a lower one may exist. Moves between sites and conformers are taken to be faster than the step. One calculator jumped between all these structures, which is the likely cause of any warning on its trajectory's energy.", "known_errors": ["Against 15 barriers of small molecules on Ru, Rh, Ir and NiAl, derived from measurements (three are those of functionals that match molecular beams, one of them RPBE), the mean absolute error was 0.41 eV (46% of the mean size) in rev-vdW-DF2, 0.50 (55%) in r²SCAN+rVV10, 0.35 (39%) in optB88-vdW and 0.16 (18%) in RPBE. On average rev-vdW-DF2 put the 7 from the gas 0.56 eV (77%) too low, the 5 splittings on the surface 0.29 eV (31%) too low and the 3 recombinations 0.28 eV (22%) too high. In rev-vdW-DF2, 29 differences between them of over 0.2 eV (0.87 on average) were 58% off, and 86% had the right sign. So rev-vdW-DF2 missed our pass mark (0.2 eV and 25%, with differences under 50% off and 85% right in sign). RPBE met it. Trends between faces are barely tested. No measured case had a halogen, a precursor or a large ligand, or was on Mo or a silicide.", "A random 162 steps were searched again on PET-MAD alone, about three times as hard and from another seed. In rev-vdW-DF2 its top was over 0.1 eV lower (about 14% of a typical barrier) in 24, and that much higher in 11. Only 10 of the lower ones were converged saddles that lead to the products, and those were at most 0.5 eV lower.", "As a test of the program alone, VASP made r²SCAN+rVV10 single points on the same structures for 1099 steps of smaller fragments without spin. Its barriers differed from our DFT code's by a mean 0.004 eV (0.6% of their mean size), and by at most 0.03."], "outcome": "The top is a saddle that was converged on DFT's forces, with a negative curvature along its mode. DFT relaxations from its two sides gave the structures before and after it. Those could stop at 0.05 eV/Å, so either may be a shelf and no true minimum.", "top_above_the_reactants_eV": {"rev-vdW-DF2": 0.05, "r²SCAN+rVV10": 0.07, "optB88-vdW": 0.05, "RPBE": -0.05, "range": "0.12 eV, of values near zero (0.02 eV without RPBE)"}, "top_above_the_free_molecule_eV": {"rev-vdW-DF2": -2.07, "r²SCAN+rVV10": -2.43, "optB88-vdW": -1.87, "RPBE": -1.4, "range": "1.03 eV, 53% of their mean size (0.56 eV without RPBE)", "signs": "agree"}, "reaction_energy_eV": {"rev-vdW-DF2": -0.22, "r²SCAN+rVV10": -0.19, "optB88-vdW": -0.21, "RPBE": -0.32, "range": "0.13 eV, 55% of their mean size (0.03 eV without RPBE)", "signs": "agree"}, "rates": {"about": "By transition-state theory, at kT/h over the highest in free energy of the top and the two sides, with no tunnelling, diffusion or count of equivalent paths. Where two fragments meet, a constant is per site, and is to be multiplied by both coverages. The adsorbate's atoms vibrate harmonically on a rigid slab, with imaginary modes and those under 50 cm⁻¹ raised to that, which understates the entropy of what is loosely bound.", "°C": [200, 300, 400], "forward": "In every method its free energy only falls, so it's at the theory's ceiling of kT/h, about 1e13 per s.", "backward": {"rev-vdW-DF2_zero_point_change_to_the_top_eV": 0.01, "rev-vdW-DF2_prefactor_over_the_top_at_300_°C_per_s": "5.0e+12", "log10_rate_constant_per_s": {"rev-vdW-DF2": [8.9, 9.5, 9.9], "r²SCAN+rVV10": [9.2, 9.8, 10.2], "optB88-vdW": [9.1, 9.6, 10.0], "RPBE": [7.9, 8.7, 9.2], "range": [1.3, 1.1, 1.0], "range_without_RPBE": [0.3, 0.3, 0.3]}}, "from_the_gas": {"about": "Of an ideal gas that is trapped at every collision, and then either leaves or takes this step, on 15 sites a nm².", "collisions_per_site_and_s_at_10_Pa": [15000.0, 13000.0, 12000.0], "log10_chance_per_collision": {"rev-vdW-DF2": [0.0, 0.0, 0.0], "r²SCAN+rVV10": [0.0, 0.0, 0.0], "optB88-vdW": [0.0, 0.0, 0.0], "RPBE": [0.0, 0.0, 0.0], "range": [0.0, 0.0, 0.0], "range_without_RPBE": [0.0, 0.0, 0.0]}}}, "in_rev-vdW-DF2": {"apart": {"BH2OH*": "B to 3 Ru; H to 1 Ru (×2); O to 1 Ru", "BHOH*": "B to 3 Ru; H to 1 Ru", "H*": "H to 3 Ru"}, "along_the_path": {"before": {"eV_against_the_top_on_the_structures_mesh": -0.05, "parting_B1–H3_Å": 1.38, "bonded": "B to 3 Ru; H to 1 Ru (×2); O to 1 Ru"}, "top": {"eV_against_the_top_on_the_structures_mesh": 0.0, "parting_B1–H3_Å": 1.77, "bonded": "B to 3 Ru; H to 1 Ru (×2)"}, "after": {"eV_against_the_top_on_the_structures_mesh": -0.28, "parting_B1–H3_Å": 3.19, "bonded": "B to 3 Ru; H to 1 Ru; H to 3 Ru"}}, "at_the_top": {"bonds_to_the_slab_Å": {"B1–Ru(s)": [2.14, 2.15, 2.37], "H2–Ru(s)": [1.69], "H3–Ru(s)": [1.65]}, "own_bonds_Å": {"B1–H2": 1.47, "B1–O4": 1.37, "O4–H5": 0.97}, "bader_charge_e": -0.15, "bader_charges_e": {"B1": 1.03, "H2": -0.26, "H3": -0.17, "O4": -1.34, "H5": 0.58}, "work_function_eV": {"clean": 5.3, "with_it": 5.09}, "d_band_centre_of_the_bonded_atoms_when_clean_eV": -1.46, "largest_move_of_a_slab_atom_Å": 0.09, "wavenumbers_cm-1": "277i 98 152 258 330 387 416 464 510 959 965 1212 1802 1880 3660", "structure_Å": "B1 0.00 0.00 1.59; H2 1.30 -0.67 1.73; H3 0.19 1.76 1.68; O4 -0.58 -0.29 2.80; H5 -1.31 0.32 3.04; Ru(s) -1.55 -0.90 0.03; Ru(s) 1.24 -0.88 0.06; Ru(s) -0.14 1.52 0.09"}}, "notes": ["No barrier was sought between the gas and its adsorbed state.", "In RPBE the top lies below the reactants or the products, so the barrier is only the rise to the higher of those."], "run_times": ["a search for a fragment's poses with the learned potential PET-MAD (69 atoms): 114 s on 16 vCPUs (Intel Xeon).", "a search for a step's saddles with the learned potential PET-MAD (69 atoms): 1,431 s on 16 vCPUs (Intel Xeon).", "rev-vdW-DF2 search for a saddle and its ends in our DFT code, with the learned potential PET-MAD choosing the steps (69 atoms): 358 s on 16 vCPUs (AMD EPYC).", "rev-vdW-DF2 relaxation of a slab in our DFT code (64 atoms): 29 s on 16 vCPUs (AMD EPYC).", "rev-vdW-DF2 single point on a slab in our DFT code, with a search for lower electronic states, 3 runs (64 to 69 atoms): 16 to 414 s each on 16 vCPUs (AMD EPYC).", "r²SCAN+rVV10 single point on a slab in our DFT code, with a search for lower electronic states, 2 runs (64 to 69 atoms): 130 to 330 s each on 16 vCPUs (AMD EPYC, Intel Xeon).", "optB88-vdW single point on a slab in our DFT code, with a search for lower electronic states, 2 runs (64 to 69 atoms): 32 to 105 s each on 16 vCPUs (AMD EPYC, Intel Xeon).", "RPBE single point on a slab in our DFT code, with a search for lower electronic states, 2 runs (64 to 69 atoms): 24 to 55 s each on 16 vCPUs (AMD EPYC).", "searches for saddles and their ends with a learned potential, and not DFT (69 atoms): 21 s on one shared H100.", "rev-vdW-DF2 force constants of an adsorbate by finite differences in our DFT code (69 atoms): 1,207 s on 16 vCPUs (Intel Xeon)."]}